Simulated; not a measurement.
{"formula": "ZrIr3B4", "space_group": "P6_3/m", "property": "surface energy and work function", "of": {"face": "(1 1 -2 0)", "terminations": ["Zr2B2, with B at 0.59 Å beneath it as cut", "B, with Ir at 0.10 Å beneath it as cut"]}, "method": {"name": "r²SCAN on a slab", "program": "dft", "known_error": "In our r²SCAN tests, work functions were 0.2 eV too low on average and up to 0.7 (37 faces of 16 crystals), and five elements' mean surface energies within 21% of measurement; compounds' are untested."}, "notes": ["The surface stress is rough: in our test on one face of a metal, it went from 0.8 to 1.9 N/m with the mesh and the thickness.", "The slab's two sides differ, so its energy and stress are their means, and any pair of numbers is in the order of the terminations.", "The slab is bare and stoichiometric. A learned potential (PET-OMat) chose its cut and starting positions, from which r²SCAN relaxed it, with its middle held. A reconstruction may have been missed, and no other thickness was tried.", "The values leave out spin–orbit coupling."], "caution": "Some of these results are doubtful; see the notes after them.", "values": {"mean_surface_energy_J_per_m2": 2.49, "work_function_eV": [3.64, 4.93], "mean_tensile_surface_stress_averaged_over_directions_N_per_m": 3.4, "outer_atoms_move_out_from_slab_middle_A": [{"Zr": -0.16, "B": -0.13}, {"B": -0.33}]}, "structure": {"cell": {"a": 7.585, "c": 3.527}, "sites": [["Zr", "2c", "1/3", "2/3", 0.25], ["Ir", "6h", 0.3309, 0.074, 0.25], ["B", "2b", 0, 0, 0], ["B", "6h", 0.4474, 0.3967, 0.25]], "relaxed_in": "r²SCAN", "starting_structure": "a calculated one from the Materials Project", "slab": {"atoms": 48, "thickness_A": 11.4, "surface_cell": {"a": 3.53, "b": 13.14, "gamma": 90.0}}}, "ground_state": {"method": "r²SCAN", "program": "dft", "energy_above_hull_meV_per_atom": 4, "magnetic_order": "none"}, "notes_on_the_results": {"notes": ["The final run, on a finer mesh than the relaxation's, leaves forces of up to 0.08 eV/Å, so the moves are rough.", "The cut breaks 21.6 Ir–B (2.15 to 2.45 Å), 19.4 Zr–B (2.59 to 2.63 Å), 19.4 Zr–Ir (2.91 to 3.10 Å) and 8.6 Ir–Ir (2.88 Å) bonds per nm², besides 4.3 B–B (2.23 Å) contacts, for the two new faces together.", "Another cut of this face gives 2.4 J/m², as the mean of its two sides."]}, "run_times": {"this_property": ["The learned potential PET-OMat, first guess at the structure, which DFT may not use (16 atoms): 7 s on 4 vCPUs (AMD EPYC).", "The learned potential PET-OMat, screening and relaxations of candidate slabs, 5 runs: from 92 s (at most 112 atoms, 1 face) to 3.8 min (at most 200 atoms, 2 faces) on 16 vCPUs (AMD EPYC), summing to 14 min.", "r²SCAN relaxation in a fixed cell, 5 runs (cell with vacuum): from 51 s (32 atoms, 55 k-points, 7 steps) to 3.6 min (96 atoms, 15 k-points, 11 steps) on 16 vCPUs (AMD EPYC), summing to 8.8 min.", "r²SCAN single point, 9 runs: from 9 s (16 atoms, 1,216 k-points) to 2.7 min (96 atoms, 40 k-points, cell with vacuum) on 16 vCPUs (AMD EPYC), summing to 10 min.", "Together these used 8.8 vCPU-hours.", "These runs were for 5 cuts of its faces together."]}}